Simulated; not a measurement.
{"formula": "MgAu3In", "space_group": "P2_1/m", "property": "plasma frequency and Fermi velocity", "method": {"name": "r²SCAN", "program": "The DFT code and BoltzTraP2 26.3.1", "known_error": "In our tests on 28 metals, its plasma frequencies missed the measured ones by 13% in the median and were mostly too high, most of all in the magnets Fe and FeSn, at 1.7 and 2.6 times the measured."}, "notes": ["BoltzTraP2 interpolated the bands from 5838 irreducible k-points. The sums over the Fermi surface are at 300 K, without spin–orbit coupling. The plasma frequency is Drude's, unscreened. All electrons are taken to have one mean free path λ, which isn't calculated. Correlations that make electrons heavier are left out."], "values": {"plasma_frequency_eV": 6.01, "rms_fermi_velocity_1e5_m_per_s": 9.56, "resistivity_times_mean_free_path_1e-16_ohm_m2": 13.8, "lowest_plasma_frequency_eV": 4.71, "highest_plasma_frequency_eV": 6.72, "resistivity_times_mean_free_path_along_best_axis_1e-16_ohm_m2": 11.8, "resistivity_times_mean_free_path_along_worst_axis_1e-16_ohm_m2": 20.3}, "structure": {"cell": {"a": 4.931, "b": 4.867, "c": 8.513, "beta": 96.87}, "sites": [["Mg", "2e", 0.162, 0.25, 0.1356], ["Au", "2e", 0.0892, 0.25, 0.7917], ["Au", "2e", 0.6432, 0.25, 0.9797], ["Au", "2e", 0.6855, 0.25, 0.3195], ["In", "2e", 0.5705, 0.25, 0.6259]], "relaxed_in": "r²SCAN", "starting_structure": "a calculated one from the Alexandria database"}, "ground_state": {"method": "r²SCAN", "program": "dft", "energy_above_hull_meV_per_atom": 63, "magnetic_order": "none"}, "notes_on_the_results": {"notes": ["The plasma frequency is 6.72 eV along b, 6.41 at 6° from [10−1] and 4.71 at 24° from [101], with a root mean square of 6.01. On their own k-mesh, these sums have 0.31 states per eV and atom at the Fermi level.", "The resistivity times λ is 11.8 × 10⁻¹⁶ Ω m² at 12° from [10−1], 11.9 along b and 20.3 at 18° from [101], with a harmonic mean of 13.8."]}, "run_times": {"this_property": ["r²SCAN single point with band energies, 16 runs (10 atoms, 224 k-points): from 12 s (bands at 116 k-points) to 59 s (bands at 717 k-points) on 16 vCPUs, summing to 8.2 min.", "BoltzTraP2, band interpolation and Boltzmann transport, 4 runs (10 atoms, 7 bands): from 8 s (116 irreducible k-points) to 26 s (2,151 irreducible k-points) on 4 vCPUs (AMD EPYC), summing to 60 s.", "BoltzTraP2, band interpolation and Boltzmann transport (10 atoms, 7 bands, 5,838 irreducible k-points): 94 s on 32 vCPUs (AMD EPYC).", "Together these used 3.1 vCPU-hours."]}}